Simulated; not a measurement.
{"series": "ZrO2 with n V on cation sites and n N on anion sites, in a cell of 32 formula units, stress-free", "what_changes": "the number n", "about": "These values are gathered from the members' own records, and the series may have further members that aren't given here. A pair of members is compared in the methods that have both. The methods disagree on it if two put it in opposite orders, each by more than any stated margin, and it's otherwise too close to tell if one is within that margin. Signs are counted likewise. A percentage is null where the mean size is within the margin. Agreement between methods doesn't show that they're right.", "quantities": [{"quantity": "the monoclinic (P2₁/c) phase's energy over the polar phase's, in meV per formula unit"}, {"quantity": "the tetragonal (P4₂/nmc) phase's energy over the polar phase's, in meV per formula unit"}, {"quantity": "the polar phase's gap, in eV", "methods_and_checks": ["DFT, from structures that the learned potential PET-MAD proposed. Each semilocal functional has its own relaxations, and any other method is a single point on those of r²SCAN+rVV10. The gap counts a defect's level. The nearest checks against measurements follow. The HSE06 gap, against a film of Hf0.5Zr0.5O2: 6% too high on 1 value (mark 10%). This met our marks."], "agreement": {"margin": 0.03, "all methods": {"on_each_pair's_order": {"agree": 4, "disagree": 2}}, "r²SCAN against r²SCAN+rVV10": {"on_each_pair's_order": {"agree": 5, "disagree": 0, "too_close_to_tell": 1}, "mean_difference": 0.02, "mean_absolute_difference_as_percent_of_the_mean_size": 0.7}, "PBEsol against r²SCAN+rVV10": {"on_each_pair's_order": {"agree": 5, "disagree": 0, "too_close_to_tell": 1}, "mean_difference": -0.38, "mean_absolute_difference_as_percent_of_the_mean_size": 13.0}, "LDA against r²SCAN+rVV10": {"on_each_pair's_order": {"agree": 5, "disagree": 0, "too_close_to_tell": 1}, "mean_difference": -0.4, "mean_absolute_difference_as_percent_of_the_mean_size": 13.7}, "HSE06 against r²SCAN+rVV10": {"on_each_pair's_order": {"agree": 4, "disagree": 1, "too_close_to_tell": 1}, "mean_difference": 1.27, "mean_absolute_difference_as_percent_of_the_mean_size": 43.6}}}, {"quantity": "the barrier to uniform reversal by the tetragonal structure, in meV per formula unit"}, {"quantity": "the barrier to uniform reversal across the cation planes, in meV per formula unit"}, {"quantity": "the barrier on the lowest free path found, in meV per formula unit"}, {"quantity": "the polarisation that reverses by the tetragonal structure, in μC/cm²", "methods_and_checks": ["DFT, from structures that the learned potential PET-MAD proposed. Each semilocal functional has its own relaxations, and any other method is a single point on those of r²SCAN+rVV10. The nearest checks against measurements follow, for r²SCAN+rVV10. The polarisation by the tetragonal route, against spontaneous ones inferred from Y-doped HfO2 films: 12% off on 3 values (mark 20%). This met our marks. That polarisation, against √3 times the remanent one of (111) HfO2 films with Ce, Y or Zr: 2.1 times as large on 5 values (mark 20%); the changes are 46% off; 2 of 2 go the right way. This missed our marks. A remanent value counts only the part of a film that is polar and switches."]}, {"quantity": "the polarisation that reverses across the cation planes, in μC/cm²", "methods_and_checks": ["DFT, from structures that the learned potential PET-MAD proposed. Each semilocal functional has its own relaxations, and any other method is a single point on those of r²SCAN+rVV10. The nearest checks against measurements follow, for r²SCAN+rVV10. The polarisation by the tetragonal route, against spontaneous ones inferred from Y-doped HfO2 films: 12% off on 3 values (mark 20%). This met our marks. That polarisation, against √3 times the remanent one of (111) HfO2 films with Ce, Y or Zr: 2.1 times as large on 5 values (mark 20%); the changes are 46% off; 2 of 2 go the right way. This missed our marks. A remanent value counts only the part of a film that is polar and switches."], "agreement": {"margin": 0.3, "all methods": {"on_each_pair's_order": {"agree": 3, "disagree": 0}}, "r²SCAN against r²SCAN+rVV10": {"on_each_pair's_order": {"agree": 3, "disagree": 0}, "mean_difference": 1.67, "mean_absolute_difference_as_percent_of_the_mean_size": 2.4}, "PBEsol against r²SCAN+rVV10": {"on_each_pair's_order": {"agree": 3, "disagree": 0}, "mean_difference": -0.4, "mean_absolute_difference_as_percent_of_the_mean_size": 0.6}, "LDA against r²SCAN+rVV10": {"on_each_pair's_order": {"agree": 3, "disagree": 0}, "mean_difference": -1.23, "mean_absolute_difference_as_percent_of_the_mean_size": 1.8}}}]}